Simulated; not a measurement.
{"formula": "GaAs", "space_group": "F-43m", "property": "point defect", "of": {"defect": "Fe on Ga's site"}, "method": {"name": "r²SCAN supercell at one k-point, searched from several starting structures in PBEsol, corrected for its size, and set against HSE06's band edges, with the energies of the states that are stable or nearly so from a larger supercell of 128 atoms", "program": "VASP 6.6.1, with our DFT code for the band edges and the permittivity, and pydefect 0.10.1 for the correction", "known_error": "Twenty-nine levels of Ti to Cu, nearly all in tetrahedral semiconductors, were 0.2 eV from measured ones on average, but both in gaps of over 3.5 eV were 0.8 too high; formation energies were 0.5 eV off for Schottky and Frenkel pairs, nearly all in halides, and a like calculation of neutral oxygen vacancies was 0.8 eV off; those tests had no larger supercell. This method failed a later check on 3d metals on a host atom's site, though it would have passed without the cases in Ge. It missed 8 of 35 measured levels, and we allowed at most a fifth. With each missed one put at a band edge, it was off by 19% of the gap on average, and a guess of mid-gap by 23%. That leaves out 10 more, which it hadn't been run for. Of the 19 in hosts other than Ge it missed 1, and was off by 10%, against that guess's 24%."}, "notes": ["Where Fe has a partly filled d or f shell, its levels are less sure, since r²SCAN misplaces such a shell."], "caution": "Some of these results are doubtful; see the notes after them.", "values": {"host_band_gap_eV": 1.35, "stable_charges": [0, -1], "transition_levels": [{"charges": "0/-1", "above_valence_band_eV": 0.65, "below_conduction_band_eV": 0.7}], "formation_energy_with_fermi_level_at_valence_band_top_eV": {"+1": 1.51, "0": 0.91, "-1": 1.57, "-2": 3.09}, "formation_energy_with_fermi_level_in_mid_gap_eV": 0.89, "growth_for_these_energies": {"favours_the_defect": "most", "chemical_potentials_from_elements_at_0_K_eV": {"Fe": -0.02, "Ga": -0.71}, "in_equilibrium_with": ["solid FeAs from the Materials Project"]}, "unpaired_electrons": {"0": 5, "-1": 4}, "capture_of_a_carrier": {"charge_before": 0, "captures": "electron", "zero_phonon_line_eV": 0.7, "relaxation_energy_eV": 0.12, "mean_phonon_energy_meV": 26, "huang_rhys_factor": 4.7, "classical_barrier_to_nonradiative_capture_eV": 0.67, "emission_peak_if_radiative_eV": 0.57, "emission_width_at_300_K_eV": 0.2}}, "measured": ["Measured on GaAs (F-43m): defect level above the valence band 0.52 eV (for Fe, acceptor, deep).", "Measured on GaAs (F-43m): defect level above the valence band 0.52 eV (for Fe, acceptor, 0/-, Ga site).", "Measured on GaAs (F-43m): defect level below the conduction band 0.85 eV (for Fe, 218 K, acceptor, substitutional, DLOS)."], "structure": {"cell": {"a": 5.666}, "sites": [["Ga", "4a", 0, 0, 0], ["As", "4c", 0.25, 0.25, 0.25]], "relaxed_in": "r²SCAN", "starting_structure": "a measured one from the Crystallography Open Database"}, "ground_state": {"method": "r²SCAN", "program": "our DFT code", "energy_above_hull_meV_per_atom": 0, "magnetic_order": "none"}, "notes_on_the_results": {"notes": ["Charges from +1 to −3 were calculated, in a supercell of 54 atoms whose images lie 12.0 Å apart. There, at one mean-value k-point, away from Γ, VASP relaxed 22 defect structures with PBEsol, and then, with r²SCAN, the best at each charge that the defect held. A relaxation stops, often at its first step in the second functional, once it is predicted to gain under 4 meV more in the first or 8 meV in the second, and that gain is counted. One that runs out of steps may have up to 50 meV left. The size correction (after Kumagai and Oba) uses a static permittivity of 13.6.", "Aligned by the mean electrostatic potential, HSE06's valence-band top lies 0.16 eV below r²SCAN's, and its conduction-band bottom 0.25 eV above r²SCAN's, whose gap is 0.94 eV with the supercell's settings. Unless it is said below, a deep level stays put while those edges move, so its depth changes by that edge's shift.", "With r²SCAN, VASP also relaxed the states that are stable or nearly so in a larger supercell, of 128 atoms whose images lie 16.0 Å apart, and corrected them likewise. That changed their energies by −0.05 eV at 0, −0.04 eV at −1 and −0.05 eV at −2. The results include those changes, while the structures, the relaxation that follows a capture and any other state's energy are the first cell's. Counting from the valence-band top, the first cell alone gave (0/−1) at 0.64 eV.", "At a charge of −1, with four unpaired electrons and 92% of the atoms' spin on one Fe, it has 4 As at 2.41 Å, where Ga had 4 As at 2.45 Å. At a charge of 0, with five unpaired electrons and 84% of the atoms' spin on one Fe, it has 4 As at 2.43 Å, where Ga had 4 As at 2.45 Å.", "At a charge of 0 the defect can capture an electron from the conduction-band bottom, which frees 0.70 eV. The atoms then move, by 1.0 amu^½ Å in mass-weighted distance, and give 0.12 eV to phonons, so the emission peaks at 0.57 eV. Of that relaxation, 0.03 eV is the correction for the cell's size, mostly for the ions' polarisation beyond it. The motion and its forces are only those within the cell. By the forces that set off that motion, the phonons' mean energy is 26 meV, and so the Huang–Rhys factor is 4.7. That makes the band 0.13 eV wide at half its height in the cold, and 0.20 eV at 300 K. The two states' parabolas cross 0.67 eV up, which is the classical barrier to capture without light. Any error in HSE06's gap passes into these energies. Stiff modes rule the phonons' mean energy, so the Huang–Rhys factor is a lower bound. This isn't the light of a transition within Fe's own d or f shells, which wasn't calculated. In our tests in GaN, this method's emission peaks were 0.15 to 0.9 eV too low.", "With the Fermi level at the valence-band top, the formation energy is 5.64 eV at a charge of −3. By these runs that charge is never stable, and in a larger cell the defect may not keep it.", "At a charge of +1, where it isn't stable, the last carriers may be the band's own, which only so small a cell holds near the defect. Only the nearest neighbours are listed, so longer bonds may be left out.", "The remaining notes are on the crystal's structure and ground state.", "At its size, the gap in r²SCAN is typically 20 to 40% too narrow, by our tests, and can be under half the real one."]}, "run_times": {"this_property": ["Our DFT code, r²SCAN single point (2 atoms, 6×6×6 k-mesh): 3 s on 4 vCPUs (AMD EPYC).", "Our DFT code, HSE06 single point with band energies (2 atoms, 7×7×7 k-mesh, bands at 1 k-point): 8 s on 16 vCPUs (AMD EPYC).", "Our DFT code, r²SCAN single point with band energies (2 atoms, 7×7×7 k-mesh, bands at 4 k-points): 4 s on 4 vCPUs (AMD EPYC).", "Our DFT code, r²SCAN DFPT Γ-point phonons, permittivity and Born charges with their ground state (2 atoms, 8×8×8 k-mesh, 8×8×8 k-mesh for the density and further k-points of its own for the field's response): 16 s on 4 vCPUs (Intel Xeon).", "pydefect, finite-size charge corrections, 29 runs: 2 to 3 s each on 4 vCPUs (AMD EPYC), summing to 79 s.", "Its runs, timed or not, include those on the perfect crystal, and any on an element, but not those behind its hull of competing phases."]}}